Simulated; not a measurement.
{"formula": "BiTeI", "space_group": "P3m1", "property": "the gap, split-off energies, and Rashba and valley splittings of an insulator", "method": {"name": "a study of the band edges with spin–orbit coupling, starting from the crystal as relaxed in r²SCAN+rVV10", "program": "dft", "settings": {"functional": "r2SCAN"}, "run_in": "r²SCAN with spin–orbit coupling", "as_run": ["The DFT code calculated the crystal again in r²SCAN with spin–orbit coupling, self-consistently and with no atom moved."], "in_general": "The DFT code finds the band edges self-consistently with spin–orbit coupling, on the ground state's structure. A Rashba or other linear coefficient is half the slope at which the spins' branches part, from where time reversal joins them. In r²SCAN, split-off energies lie typically 5% under the measurements in Carrier and Wei (arXiv:cond-mat/0403409). One giant Rashba splitting matches Sakano's photoemission (arXiv:1205.3005). The gaps are too narrow. The DFT code gives the levels and spins. Our own scripts take their differences and slopes, and take the crystal field out of a split-off energy by Hopfield's model.", "caveats": ["It is sometimes given in P3, a subgroup of this structure's P3m1."]}, "notes": ["The DFT code calculated the crystal again in r²SCAN with spin–orbit coupling, self-consistently and with no atom moved."], "values": {"band_gap_with_spin–orbit_coupling_in_r²SCAN_in_eV": 0.36, "split-off_energy_of_the_valence_edge_in_r²SCAN_in_eV": null, "spin_splitting_at_the_valence_edge_in_r²SCAN_in_meV": 213, "linear_coefficient_of_the_valence_edge's_spin_splitting_in_r²SCAN_in_eV_Å": 2.27, "share_of_Rashba's_pattern_in_the_valence_edge's_spins_in_r²SCAN_in_%": 100, "share_of_the_valence_edge's_spins_on_one_axis_in_r²SCAN_in_%": 50, "overall_share_of_the_valence_edge's_spins_on_one_axis_in_r²SCAN_in_%": 50, "split-off_energy_of_the_conduction_edge_in_r²SCAN_in_eV": null, "spin_splitting_at_the_conduction_edge_in_r²SCAN_in_meV": 284, "linear_coefficient_of_the_conduction_edge's_spin_splitting_in_r²SCAN_in_eV_Å": 3.15, "share_of_Rashba's_pattern_in_the_conduction_edge's_spins_in_r²SCAN_in_%": 100, "share_of_the_conduction_edge's_spins_on_one_axis_in_r²SCAN_in_%": 50, "overall_share_of_the_conduction_edge's_spins_on_one_axis_in_r²SCAN_in_%": 50, "valley_splitting_of_the_valence_edge_in_r²SCAN_in_meV": 0}, "structure": {"cell": {"a": 4.357, "c": 7.012}, "sites": [["Bi", "1a", 0, 0, 0], ["Te", "1b", "1/3", "2/3", 0.2426], ["I", "1c", "2/3", "1/3", 0.7005]], "relaxed_in": "r²SCAN+rVV10", "starting_structure": "a calculated one from the Materials Project"}, "notes_on_the_results": {"notes": ["Band gap with the coupling: 0.36 eV, indirect, from a point near k = (0.03, 0.03, 0.5) to a point near k = (0.03, 0, 0.5), against 1.49 eV without it. At the conduction edge's k-point the direct gap is only 21 meV wider. Here k is in the reciprocal axes of the conventional cell.", "Without the coupling, the conduction edge at A has three levels within 515 meV. With it, the second pair of levels there lies 1.56 eV higher than the first, and the third 1.98 eV higher. The closest fit to one threefold level has a split-off energy of 1.72 eV. That doesn't count as a value, since levels so far apart may be unrelated, and fit by chance.", "Without the coupling, the valence edge isn't a threefold level that lies clear of the other bands, so it gets no split-off energy.", "Spins at the valence edge: the band's two branches lie 213 meV apart. The edge lies 0.075 Å⁻¹ from A, where time reversal makes them meet, and 149 meV higher than the band there. Near A they part by 2αk, with a linear coefficient α of 2.27 eV Å across [0 0 1] and next to nothing along it. The spins circle round the point at right angles to k, in Rashba's pattern. Their component along any one axis makes up at most 50% of their squared length, with each direction of k weighted by its splitting squared. By the same measure, Rashba's pattern makes up 100%.", "Spins at the conduction edge: the band's two branches lie 284 meV apart. The edge lies 0.051 Å⁻¹ from A, where time reversal makes them meet, and 98 meV lower than the band there. Near A they part by 2αk, with a linear coefficient α of 3.15 eV Å across [0 0 1] and next to nothing along it. The spins circle round the point at right angles to k, in Rashba's pattern. Their component along any one axis makes up at most 50% of their squared length, with each direction of k weighted by its splitting squared. By the same measure, Rashba's pattern makes up 100%."]}, "run_times": {"this_calculation": ["r²SCAN single point, 2 runs (3 atoms): 6 s (108 k-points) and 10 s (450 k-points) on 4 vCPUs (Intel Xeon).", "r²SCAN single point with band energies, 6 runs (3 atoms, 108 k-points): from 9 s (bands at 19 k-points) to 16 s (bands at 10 k-points) on 4 vCPUs (Intel Xeon), summing to 72 s.", "r²SCAN+SOC single point with band energies (3 atoms, 108 k-points, with a search for the band edges over many further k-points): 44 s on 16 vCPUs (Intel Xeon).", "Together these used 18 vCPU-minutes."]}}